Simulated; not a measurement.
{"formula": "FeNiCuGe2", "space_group": "Pmma", "property": "electric field gradients and quadrupole couplings", "method": {"name": "r²SCAN", "program": "our DFT code", "known_error": "In our tests on 74 crystals, none a known magnet or with a U, 83 quadrupole couplings lay typically 10% from the measured ones, but small ones can be far off, and in four salts with nearly degenerate d orbitals Fe's Mössbauer splittings were mostly 1.6 to 3 times too large."}, "notes": ["The gradients are for atoms at rest. Vzz is the tensor's principal value of largest size. A coupling is the size of eQVzz/h, for the isotope's tabulated quadrupole moment Q (Stone, IAEA, INDC(NDS)-0833, 2021). A site's number counts its element's sites in the structure's order.", "The gradient at Ni is less sure than the known error says. In our repeats of gradients over 0.3 × 10²¹ V/m² that passed our other checks, our DFT code's and VASP's sizes differed by over a quarter at 17 of 48 sites of Ni and 12 of 44 of Ir, against 4% of all others.", "The gradients are those of the magnetic state, whose order, uneven filling of the orbitals or slight distortion can give a site a gradient or an asymmetry that the structure's symmetry forbids. Where it makes a site's atoms differ, the largest is given. An NQR line leaves out the hyperfine field of that order, which would split it.", "The remaining notes are on the crystal's structure and ground state.", "r²SCAN puts the magnetic metals Cr, Fe and Co too low in energy beside many of their compounds, so one that has been made can seem unstable, most of all where that element is among its competing phases.", "r²SCAN can give a metal moments that are too large, or that the real one lacks, and can choose the wrong order."], "caution": "Some of these results are doubtful; see the notes after them.", "values": {"sites": {"Fe": {"Vzz_1e21_V_per_m2": -3.73, "asymmetry": 0.43}, "Ni": {"Vzz_1e21_V_per_m2": 0.46, "asymmetry": 0.58, "isotope": "61Ni", "quadrupole_coupling_size_MHz": 1.8, "highest_NQR_line_MHz": 0.946}, "Cu": {"Vzz_1e21_V_per_m2": 3.9, "asymmetry": 0.37, "Vzz_axis": "at 73° to its shortest bond (to Cu)", "isotope": "63Cu", "quadrupole_coupling_size_MHz": 20.7, "highest_NQR_line_MHz": 10.6}, "Ge1": {"Vzz_1e21_V_per_m2": 11.8, "asymmetry": 0.88, "isotope": "73Ge", "quadrupole_coupling_size_MHz": 56.1, "highest_NQR_line_MHz": 8.73}, "Ge2": {"Vzz_1e21_V_per_m2": -13.2, "asymmetry": 0.06, "isotope": "73Ge", "quadrupole_coupling_size_MHz": 62.5, "highest_NQR_line_MHz": 10.4}}}, "structure": {"cell": {"a": 4.996, "b": 3.875, "c": 6.78}, "sites": [["Fe", "2a", 0, 0, 0], ["Ni", "2e", 0.25, 0, 0.3391], ["Cu", "2d", 0, 0.5, 0.5], ["Ge", "2e", 0.25, 0, 0.6882], ["Ge", "2f", 0.25, 0.5, 0.1283]], "relaxed_in": "r²SCAN", "starting_structure": "a calculated one, made by putting other elements into a structure from the Materials Project or the Crystallography Open Database and relaxing it with the learned potential PET-OMat"}, "ground_state": {"method": "r²SCAN", "program": "our DFT code", "energy_above_hull_meV_per_atom": 40, "magnetic_order": "antiferromagnetic"}, "notes_on_the_results": {"notes": ["By Löwdin's projections, Cu's d orbitals hold 9.72 electrons, and dxy + dx²−y² − (dxz + dyz)/2 − dz² is −0.01, with z along the axis of Vzz. These counts move charge from anions to cations, so they compare only between sites with like neighbours, and to about 0.03 electron. A positive imbalance makes Vzz more positive, but uneven p orbitals, which aren't counted, often outweigh it.", "At Fe, Ni, Ge1 and Ge2, a coarser mesh of k-points may change the gradient by up to a quarter, or by 0.04 × 10²¹ V/m² where it is small.", "Where the asymmetry is near 1, Vzz's sign and axis say little."]}, "run_times": {"this_property": ["Our DFT code, r²SCAN single point with electric field gradients, 2 runs (20 atoms, spin-polarised): 67 s (350 k-points) and 2.0 min (756 k-points) on 16 vCPUs (AMD EPYC).", "Our DFT code, r²SCAN single point (20 atoms, 350 k-points, spin-polarised): 74 s on 16 vCPUs (AMD EPYC).", "Together these used 69 vCPU-minutes."]}}